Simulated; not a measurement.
{"material": "GaN with Ca on 4.17% of the cation sites and Hf on 4.17% of the cation sites, stress-free", "wanted": "its permittivity, stiffness and piezoelectric constants", "series": ["Wurtzites with 2 Ca on cation sites and 2 Hf on cation sites, in a cell of 48 formula units, stress-free: the host changes", "GaN with 2 X on cation sites and 2 Hf on cation sites, in a cell of 48 formula units, stress-free: the element X changes", "GaN with 2 Ca on cation sites and 2 X on cation sites, in a cell of 48 formula units, stress-free: the element X changes", "GaN with n Ca on cation sites and n Hf on cation sites, in a cell of 48 formula units, stress-free: the number n changes"], "method": "Plane-wave PAW DFT in our DFT code, at 0 K, in a neutral periodic cell of 48 formula units, Ga44Ca2Hf2N48, with a smooth cutoff centred at 570 eV (510 in HSE06). Structures were searched with the learned potential PET-MAD, and relaxed on the forces of r²SCAN+rVV10. The cations are in one fixed quasi-random arrangement. The cell's a and c are relaxed, and it keeps its hexagonal shape. Values in r²SCAN, PBEsol, LDA and HSE06 are each relaxed again in that functional, on its own lattice. Gaps are between the last filled and the first empty level on four k-points that include Γ, after a search for lower electronic states. Optical permittivities and Born charges are by perturbation theory, on k-points that our DFT code refines. The ions' harmonic response, the stiffness and the Berry phases are by finite differences on a shifted 2×2×2 k-mesh, and in HSE06 on those four points.", "definitions": "Permittivities are relative and at fixed strain, stiffnesses are at fixed field, and piezoelectric constants are the proper ones. All are those of one domain, with no part from moving walls, hopping defects or a change of phase. Axis 3 is c, from a cation to the anion that it bonds along c, and the tensors are averaged about it. d33f = e33/C33 and e31f = e31 − e33·C13/C33 are a clamped film's, kt² = e33²/(e33² + ε₀·ε33·C33), and the sound speed is the longitudinal one at open circuit. The effective polar frequency is that at which one vibration with all the Born charges' strength would give the ions' part of the permittivity. The shifts are means along axis 3, for a field or a strain along it, and linearity is tested only there. Coordinations are Hoppe's effective ones.", "known_errors": ["Mean errors of r²SCAN+rVV10 against measurements at room temperature, with marks that were set beforehand: undoped wurtzites' stiffness, 5% on 15 values (mark 10%); undoped wurtzites' piezoelectric constants, 17% on 6 values (mark 20%); undoped wurtzites' static permittivity, 8% on 5 values (mark 15%); d33 in wurtzite alloys other than AlScN, 57% on 4 values (mark 30%), which misses; their gain in d33, 37% on 6 changes with doping (mark 50%); wurtzites' optical permittivity, 12% on 11 values (mark 10%) and 37% on 5 changes with doping (mark 50%), which misses.", "For GaN alone, the sizes were off by these amounts: static permittivity +0 to +1% (2 values); stiffness −2 to +5% (5 values); optical permittivity +1% (1 value).", "Most alloys' measured values are films' or resonators', and laboratories differ by up to about half, so that error may not all be the method's. Strained films, GaN's piezoelectric constants and hosts other than AlN, GaN and ZnO weren't checked against measurements.", "Against denser k-meshes, in three alloys, the semilocal permittivities, stiffnesses and e33 moved by 0.2% at most, and the shears' e by under 2%.", "In 8 polar cells VASP, along our DFT code's patterns of shifts, differed on average by 12.6% in the ions' part of ε33, 1.2% in e33 and 0.3% in C33.", "In 12 nitride alloys, the standard deviation between two or three quasi-random arrangements was 0 to 8% in e33, 1 to 12% in d33f and 0 to 5% in ε33."], "phases": {"wurtzite": {"static_permittivity_33": {"r²SCAN+rVV10": 11.22, "r²SCAN": 11.31, "PBEsol": 11.9, "LDA": 11.43, "HSE06": 10.96}, "static_permittivity_11": {"r²SCAN+rVV10": 9.86, "r²SCAN": 9.93, "PBEsol": 10.45, "LDA": 10.07, "HSE06": 9.57}, "optical_permittivity_33": {"r²SCAN+rVV10": 5.68, "r²SCAN": 5.67, "PBEsol": 6.19, "LDA": 6.01, "HSE06": 5.33}, "optical_permittivity_11": {"r²SCAN+rVV10": 5.5, "r²SCAN": 5.49, "PBEsol": 5.98, "LDA": 5.81, "HSE06": 5.17}, "e33_C_per_m2": {"r²SCAN+rVV10": 0.99, "r²SCAN": 0.93, "PBEsol": 0.95, "LDA": 1.02, "HSE06": 0.97}, "e31_C_per_m2": {"r²SCAN+rVV10": -0.46, "r²SCAN": -0.43, "PBEsol": -0.45, "LDA": -0.49, "HSE06": -0.44}, "e15_C_per_m2": {"r²SCAN+rVV10": -0.31, "r²SCAN": -0.28, "PBEsol": -0.29, "LDA": -0.32, "HSE06": -0.29}, "d33_pm_per_V": {"r²SCAN+rVV10": 4.1, "r²SCAN": 3.8, "PBEsol": 4.2, "LDA": 4.2, "HSE06": 4.0}, "d31_pm_per_V": {"r²SCAN+rVV10": -1.9, "r²SCAN": -1.8, "PBEsol": -2.0, "LDA": -2.0, "HSE06": -1.8}, "d15_pm_per_V": {"r²SCAN+rVV10": -3.6, "r²SCAN": -3.2, "PBEsol": -3.6, "LDA": -3.7, "HSE06": -3.2}, "d33f_pm_per_V": {"r²SCAN+rVV10": 2.9, "r²SCAN": 2.73, "PBEsol": 2.94, "LDA": 2.95, "HSE06": 2.85}, "e31f_C_per_m2": {"r²SCAN+rVV10": -0.77, "r²SCAN": -0.71, "PBEsol": -0.75, "LDA": -0.81, "HSE06": -0.73}, "thickness_coupling_kt2_percent": {"r²SCAN+rVV10": 2.8, "r²SCAN": 2.5, "PBEsol": 2.6, "LDA": 2.9, "HSE06": 2.8}, "C33_GPa": {"r²SCAN+rVV10": 343, "r²SCAN": 340, "PBEsol": 324, "LDA": 346, "HSE06": 342}, "C11_GPa": {"r²SCAN+rVV10": 329, "r²SCAN": 327, "PBEsol": 311, "LDA": 331, "HSE06": 333}, "C12_GPa": {"r²SCAN+rVV10": 136, "r²SCAN": 132, "PBEsol": 128, "LDA": 138, "HSE06": 133}, "C13_GPa": {"r²SCAN+rVV10": 107, "r²SCAN": 103, "PBEsol": 101, "LDA": 110, "HSE06": 105}, "C44_GPa": {"r²SCAN+rVV10": 87, "r²SCAN": 88, "PBEsol": 82, "LDA": 86, "HSE06": 91}, "sound_speed_along_c_km_per_s": {"r²SCAN+rVV10": 7.55, "r²SCAN": 7.52, "PBEsol": 7.35, "LDA": 7.5, "HSE06": 7.56}, "gap_eV": {"r²SCAN+rVV10": 2.25, "r²SCAN": 2.24, "PBEsol": 1.78, "LDA": 2.0, "HSE06": 3.13}, "lattice_constants_A": {"r²SCAN+rVV10": [3.218, 5.204], "r²SCAN": [3.226, 5.215], "PBEsol": [3.223, 5.213], "LDA": [3.193, 5.167], "HSE06": [3.227, 5.208]}, "what_explains_them_in_r²SCAN+rVV10": {"c_over_a": 1.617, "mean_u": 0.3786, "least_and_most_buckling_of_a_column_A": [0.48, 0.68], "volume_per_cation_site_A3": 23.34, "density_g_per_cm3": 6.192, "by_element": {"Ga": {"coordination": 4.0, "bond_A": 1.949, "bader_charge_e": 1.66, "born_charge_11_33_e": [2.65, 2.79], "shift_against_N_pm_per_MV_per_cm": 0.25, "shift_against_N_pm_per_percent_of_strain": 0.79}, "Ca": {"coordination": 4.0, "bond_A": 2.243, "bader_charge_e": 1.45, "born_charge_11_33_e": [2.17, 2.3], "shift_against_N_pm_per_MV_per_cm": 0.29, "shift_against_N_pm_per_percent_of_strain": 2.99}, "Hf": {"coordination": 4.0, "bond_A": 2.039, "bader_charge_e": 2.34, "born_charge_11_33_e": [3.43, 4.0], "shift_against_N_pm_per_MV_per_cm": 0.33, "shift_against_N_pm_per_percent_of_strain": 2.46}, "N": {"coordination": 3.9, "bond_A": 1.956, "bader_charge_e": -1.68, "born_charge_11_33_e": [-2.67, -2.82]}}, "largest_shear_stress_that_the_held_shape_leaves_GPa": 0.3, "effective_polar_frequency_11_33_per_cm": [543, 509], "ions'_part_of_the_permittivity_33": {"linear": 5.54, "between fields of ±1 MV/cm": 5.54}, "with_the_ions_clamped": {"e33_C_per_m2": -0.86, "C33_GPa": 431}, "ions'_part_of_e33_C_per_m2": {"linear": 1.86, "between strains of ±0.5%": 1.86}}}}, "changes": {"from": "GaN, stress-free", "the wurtzite phase's static permittivity along c": {"r²SCAN+rVV10": 0.68, "r²SCAN": 0.68, "PBEsol": 0.71, "LDA": 0.73, "HSE06": 0.68, "methods_agree_on_the_sign": "yes"}, "the wurtzite phase's e33, in C/m²": {"r²SCAN+rVV10": 0.2, "r²SCAN": 0.2, "PBEsol": 0.2, "LDA": 0.21, "HSE06": 0.2, "methods_agree_on_the_sign": "yes"}, "the wurtzite phase's d33 with its plane clamped, in pm/V": {"r²SCAN+rVV10": 0.94, "r²SCAN": 0.91, "PBEsol": 0.98, "LDA": 0.97, "HSE06": 0.93, "methods_agree_on_the_sign": "yes"}, "the wurtzite phase's thickness coupling kt², in %": {"r²SCAN+rVV10": 1.2, "r²SCAN": 1.1, "PBEsol": 1.1, "LDA": 1.2, "HSE06": 1.2, "methods_agree_on_the_sign": "yes"}, "the wurtzite phase's C33, in GPa": {"r²SCAN+rVV10": -61, "r²SCAN": -59, "PBEsol": -58, "LDA": -63, "HSE06": -59, "methods_agree_on_the_sign": "yes"}}, "r²SCAN+rVV10_structure_of_the_wurtzite_phase": {"cell_A": [[9.655, 0.0, 0.0], [0.0, 11.149, 0.0], [0.0, 0.0, 10.407]], "fractional_positions": {"Ga": "0.9995 0.0017 0.0003; 0.1659 0.2503 0.9979; 0.0009 0.1667 0.2503; 0.1599 0.4142 0.2468; 0.9986 0.9991 0.5004; 0.1628 0.2513 0.5005; 0.0000 0.1672 0.7494; 0.1629 0.4172 0.7511; 0.9990 0.5000 0.9990; 0.1649 0.7495 0.9993; 0.0036 0.6659 0.2520; 0.1622 0.9162 0.2488; 0.9923 0.4994 0.5035; 0.1592 0.7536 0.5018; 0.9997 0.6653 0.7495; 0.1638 0.9167 0.7557; 0.3325 0.0003 0.0003; 0.5011 0.2486 0.0037; 0.3310 0.1715 0.2478; 0.5031 0.4103 0.2481; 0.5034 0.2458 0.4980; 0.3332 0.1605 0.7529; 0.3329 0.5001 0.0075; 0.4974 0.7507 0.9946; 0.3283 0.6724 0.2481; 0.5015 0.9203 0.2481; 0.5043 0.7536 0.5044; 0.3283 0.6704 0.7496; 0.4997 0.9171 0.7541; 0.6682 0.0003 0.9995; 0.8333 0.2485 0.9990; 0.6691 0.1644 0.2504; 0.8375 0.4113 0.2512; 0.6711 0.9974 0.5004; 0.8333 0.2473 0.5009; 0.6666 0.1605 0.7481; 0.8355 0.4159 0.7509; 0.6679 0.4973 0.0004; 0.8372 0.7526 0.9962; 0.8370 0.9220 0.2519; 0.6770 0.4990 0.5040; 0.8367 0.7531 0.5035; 0.6716 0.6684 0.7507; 0.8361 0.9178 0.7503", "Ca": "0.3351 0.0047 0.4961; 0.4985 0.4130 0.7496", "Hf": "0.3287 0.5011 0.4859; 0.6674 0.6694 0.2475", "N": "0.9996 0.0030 0.1870; 0.1634 0.2512 0.1847; 0.9996 0.1655 0.4390; 0.1497 0.4157 0.4342; 0.0006 0.0017 0.6895; 0.1674 0.2505 0.6901; 0.0000 0.1671 0.9374; 0.1674 0.4181 0.9404; 0.9977 0.5011 0.1872; 0.1643 0.7493 0.1865; 0.9969 0.6632 0.4401; 0.1452 0.9077 0.4304; 0.9993 0.4989 0.6907; 0.1624 0.7526 0.6901; 0.9997 0.6657 0.9379; 0.1640 0.9157 0.9447; 0.3317 0.0015 0.1926; 0.5031 0.2459 0.1907; 0.3308 0.1963 0.4277; 0.5136 0.4162 0.4408; 0.3302 0.9943 0.7119; 0.4995 0.2238 0.6795; 0.3335 0.1681 0.9428; 0.4988 0.4171 0.9654; 0.3319 0.5007 0.2018; 0.4918 0.7529 0.1832; 0.3329 0.6792 0.4364; 0.5241 0.9060 0.4292; 0.3102 0.5119 0.6762; 0.5005 0.7487 0.6923; 0.3317 0.6654 0.9390; 0.5017 0.9168 0.9430; 0.6697 0.9996 0.1866; 0.8345 0.2481 0.1878; 0.6700 0.1633 0.4372; 0.8346 0.4124 0.4377; 0.6691 0.9942 0.6894; 0.8324 0.2490 0.6892; 0.6669 0.1662 0.9379; 0.8337 0.4152 0.9398; 0.6710 0.4946 0.1914; 0.8424 0.7553 0.1866; 0.6701 0.6654 0.4430; 0.8351 0.9164 0.4390; 0.6880 0.5103 0.6853; 0.8368 0.7530 0.6907; 0.6682 0.6668 0.9436; 0.8345 0.9177 0.9385"}}, "run_times": ["one phase's search with PET-MAD, and its r²SCAN+rVV10 relaxations in our DFT code, 2 runs (96 atoms): 152 to 183 s each on 8 vCPUs (AMD EPYC).", "r²SCAN+rVV10 relaxations and responses to fields and strains, for 1 phase, in our DFT code (96 atoms): 167 s on one H200.", "the phases relaxed again in r²SCAN, in our DFT code, with steps from PET-MAD (96 atoms): 58 s on 8 vCPUs (AMD EPYC).", "r²SCAN relaxations and responses to fields and strains, for 1 phase, in our DFT code (96 atoms): 79 s on one H200.", "the phases relaxed again in PBEsol, in our DFT code, with steps from PET-MAD (96 atoms): 47 s on 8 vCPUs (AMD EPYC).", "PBEsol relaxations and responses to fields and strains, for 1 phase, in our DFT code (96 atoms): 78 s on one H200.", "the phases relaxed again in LDA, in our DFT code, with steps from PET-MAD (96 atoms): 51 s on 8 vCPUs (AMD EPYC).", "LDA relaxations and responses to fields and strains, for 1 phase, in our DFT code (96 atoms): 81 s on one H200.", "HSE06 relaxations and responses to fields and strains, for 1 phase, in our DFT code (96 atoms): 217 s on one H200."]}